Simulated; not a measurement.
{"formula": "LiPbF3", "space_group": "R3c", "property": "spin–orbit splittings at the band edges", "method": {"name": "r²SCAN with spin–orbit coupling", "program": "dft", "known_error": "In our tests on 11 semiconductors with no atom heavier than tellurium, r²SCAN's split-off energies were typically 5% under the measured ones (in Carrier and Wei, arXiv:cond-mat/0403409), while its gaps are usually too narrow, and its spin splittings have had only one test against measurement (Sakano et al., arXiv:1205.3005)."}, "notes": ["The bands, and so the gap, were made self-consistent with spin–orbit coupling, with no atom moved.", "Coordinates of k are in the reciprocal axes of the conventional cell.", "The remaining notes are on the crystal's structure and ground state.", "Without spin–orbit coupling, the gap in r²SCAN of a halide of Tl or Pb is typically about 10% too narrow.", "With spin–orbit coupling a gap in r²SCAN is usually too narrow, so it needn't be nearer the real one than the gap without."], "values": {"r²SCAN_gap_without_the_coupling_eV": 4.85, "r²SCAN_gap_with_the_coupling_eV": 4.47, "valence_top_at": "near k = (0.02, 0.49, 1)", "conduction_bottom_at": "near k = (0.02, 0.49, 1)", "valence_spin_splitting_meV": 3, "valence_spin_splitting_coefficient_α_eV_Å": 0.15, "conduction_spin_splitting_meV": 8, "conduction_spin_splitting_coefficient_α_eV_Å": 0.16}, "structure": {"cell": {"a": 5.564, "c": 13.733}, "sites": [["Li", "6a", 0, 0, 0], ["Pb", "6a", 0, 0, 0.2305], ["F", "18b", 0.0104, 0.4652, 0.2617]], "relaxed_in": "r²SCAN", "starting_structure": "a calculated one, made by putting other elements into a structure from the Materials Project or the Crystallography Open Database and relaxing it with the learned potential PET-OMat"}, "ground_state": {"method": "r²SCAN", "program": "dft", "energy_above_hull_meV_per_atom": 10, "magnetic_order": "none"}, "notes_on_the_results": {"notes": ["Without the coupling, neither edge is a threefold level that lies clear of the other bands, so no split-off energy is given.", "Spins at the valence edge: the band's two branches lie 3.3 meV apart. The edge lies 0.027 Å⁻¹ from the zone-boundary point k = (0, 0.5, 1), where time reversal makes them meet, and under 1 meV higher than the band there. Near that point they part by 2αk, with a linear coefficient α of 0.15 eV Å roughly along [1 3 1] and next to nothing across it. The edge's offset is partly in a direction with less splitting, and parts the levels only as 0.011 Å⁻¹ would at the largest α. The spins keep mostly to one axis, along [1 0 0]. Their component along it makes up 99% of their squared length, with each direction of k weighted by its splitting squared. The points that are equivalent to it, or nearly, have other axes, and over them all the share is 49%. Rashba's pattern makes up 57% of the spins' squared length, with the same weights.", "Spins at the conduction edge: the band's two branches lie 7.6 meV apart. The edge lies 0.023 Å⁻¹ from the zone-boundary point k = (0, 0.5, 1), where time reversal makes them meet, and 1.3 meV lower than the band there. Near that point they part by 2αk, with a linear coefficient α of 0.16 eV Å along [1 0 0], 0.09 roughly along [1 2 −1], and next to nothing at right angles to both. The spins circle round the point at right angles to k, in Rashba's pattern. Their component along any one axis makes up at most 75% of their squared length, with each direction of k weighted by its splitting squared. The points that are equivalent to it, or nearly, have other axes, and over them all the share is 65%. Rashba's pattern makes up 92% of the spins' squared length, with the same weights."]}, "run_times": {"this_property": ["r²SCAN+SOC single point with band energies (10 atoms, 4×4×4 k-mesh, with a search for the band edges over many further k-points): 12 s on 16 vCPUs (AMD EPYC)."]}}